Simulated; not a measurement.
{"film": "amorphous In–Ga–Zn oxide (In:Ga:Zn = 2:1:1)", "atoms_in_a_cell": {"In": 36, "Ga": 18, "Zn": 18, "O": 99}, "method": "Plane-wave PAW calculations in our DFT code, on periodic amorphous cells of about 72 metal atoms, which a learned potential quenched and r²SCAN relaxed. The other methods are single points there, and the nuclei are at rest. DD-PBE0 has 1/ε∞ of exact exchange, and HISS is a double range-separated hybrid. DD-RSH-CAM has Thomas and Fermi's range here, counting the d shells, which isn't fitted to ε(q) as the published method's is. In the gaps that share is 0.267 and that range 1.28 Å⁻¹, while for ε∞ DD-PBE0's share is 1.11 over r²SCAN's ε∞ of the cell. The structures are from the one k-point (¼, ¼, ¼), and the levels and masses from a 2×2×2 mesh that includes Γ. Permittivities are by perturbation theory, with the field on a shifted 2×2×2 mesh. The middle of the smooth cutoff is at 540 eV, or 510 in the hybrids and 570 in TASK, and the ageing's trials were at 330.", "film's_making": "The film is modelled by 8 cubic, periodic and stoichiometric cells of 171 atoms, with no surface and no hydrogen of their own. A learned potential cooled each from a melt, at 10 K/ps from 1,900 to 700 K, at no pressure. r²SCAN relaxed the cells to zero pressure, though a cube keeps a shear stress of about 1 GPa, and aged them: it put a vacancy (neutral, and +2) or a proton at each O, or a hydride beside each metal atom, relaxed, undid that and relaxed again, and kept any form that was over 0.04 eV lower with no O–O or metal–metal bond. A wider search can still find lower ones. A sputtered or ALD film isn't made so, and its structure may differ.", "definitions": "The gap is from the highest filled level to the lowest empty one. The former is a localised tail state, so it isn't a Tauc gap. An edge's zero is the electrostatic potential within 0.5 Å of the O nuclei, less the free atom's, as a mean. It depends on the PAW datasets, so only changes between films in one method mean anything. Those aren't band offsets, since the zero moves with O's neighbours, as a core level does. The mass is the mean of three at the conduction band's minimum, with no carriers. The ions' part is harmonic and at fixed strain, and one soft mode can raise it greatly, so a film's is its cells' median. A metal atom is bonded to each O within 2.65 Å for In, 2.4 for Ga and 2.5 for Zn. The number of atoms that a state is spread over is the inverse of the sum of their shares' squares. Bragg strength is the mean of the three largest |⟨exp(ik·r)⟩|², and crystal-like atoms are counted by Steinhardt's q₆, each for the more ordered of the cations and the anions. A cell that passed 0.35 or 25% was dropped.", "known_errors": "In one cell of InGaZnO₄, Γ alone gave gaps within 0.05 eV (1.1%) of this mesh's in r²SCAN, TASK, HSE06, PBE0, DD-RSH-CAM and G₀W₀, and finer meshes raised r²SCAN's ε∞ by 0.4%. G₀W₀'s gap there, at Γ, was 21% wider from HSE06 than from r²SCAN. Before any ageing, eight cells of InGaZnO₄ that were three times as large had mean gaps at Γ 11 ± 4% narrower in r²SCAN and 7 ± 2% in HSE06 than eight of this size (with standard errors). So the gap isn't converged in size, probably since a larger cell holds a deeper tail state. In r²SCAN those cells were 1.3 ± 0.8% denser, and their mean bonds 0.1 to 0.2% longer. For ten cells drawn at random across the films, r²SCAN in VASP (at 600 eV, with its own PAW datasets) gave gaps at Γ 1.2 to 2.7% narrower than our DFT code's, and pressures of 0.8 to 1.1 GPa, which our DFT code's stiffnesses turn into 0.8 to 1.2% more volume. With harder datasets, at 750 eV and Γ alone, one of them had −0.6 GPa.", "lab_check": "Against measured films, r²SCAN's densities of InGaZnO₄, In₂O₃ and Ga₂O₃ were 2.3% off and the peaks of six bond lengths 0.9% (root mean squares), within our bars of 5 and 2%. Ten measured gaps, of eight compositions from In:Ga:Zn 1:0:1 to Ga₂O₃, were compared with the nearest of ours. On average HSE06's were 21% too narrow, which misses our bar of 15%, r²SCAN's 56%, TASK's 25% and those of G₀W₀ on r²SCAN 6%, while HISS's were 8% too wide, DD-PBE0's 9% and DD-RSH-CAM's 34%. A measured gap is an extrapolated onset, which leaves out the tail states that set these. HSE06's changes with composition were off by 18% of the measured changes (0.14 eV), within our bar of 50%. With no bar set, for InGaZnO₄ and Ga₂O₃ the root of DD-PBE0's ε∞ was 3 to 5% under the refractive index at 620 to 980 nm, and that ε∞ with the ions' part was 1 and 10% over the static permittivity. The masses and edges weren't checked.", "cell": 2, "structure_in_r²SCAN": {"cube's_side_Å": 13.0108, "positions_Å": ["In 12.237 0.582 0.171", "In 4.772 12.940 4.980", "In 9.654 1.276 11.622", "In 0.877 6.946 3.909", "In 6.626 3.634 11.208", "In 7.268 4.660 7.949", "In 3.810 4.483 6.565", "In 7.106 11.667 12.109", "In 3.503 0.416 1.904", "In 1.669 0.313 11.316", "In 6.000 7.447 7.068", "In 12.825 8.375 12.422", "In 7.501 8.350 12.526", "In 3.849 10.221 7.142", "In 7.012 7.746 3.056", "In 1.335 10.702 0.765", "In 11.800 8.929 8.822", "In 2.845 4.133 9.859", "In 12.534 3.406 11.654", "In 2.526 1.438 7.820", "In 10.357 6.697 11.736", "In 9.546 10.021 11.012", "In 8.610 3.740 2.948", "In 4.632 0.967 11.838", "In 10.302 4.042 9.336", "In 0.609 3.978 7.192", "In 10.264 6.769 2.088", "In 12.233 4.259 4.240", "In 8.861 9.486 6.717", "In 10.087 2.594 5.827", "In 2.821 7.301 8.003", "In 5.533 1.923 7.623", "In 7.860 12.889 6.040", "In 11.314 12.008 5.799", "In 3.312 10.370 3.370", "In 0.711 11.594 8.287", "Ga 2.585 6.881 11.533", "Ga 10.022 12.233 8.633", "Ga 0.213 5.863 1.102", "Ga 7.181 1.689 0.912", "Ga 8.817 5.793 5.236", "Ga 4.169 7.693 4.694", "Ga 6.110 9.378 9.439", "Ga 11.873 6.299 6.721", "Ga 8.249 1.879 9.048", "Ga 9.404 10.237 3.326", "Ga 4.242 9.557 12.678", "Ga 0.127 12.492 2.841", "Ga 2.523 2.827 4.227", "Ga 0.415 9.074 6.207", "Ga 6.365 9.876 4.778", "Ga 4.187 11.761 9.854", "Ga 2.106 9.656 10.286", "Ga 4.982 4.919 3.110", "Zn 9.408 0.456 3.129", "Zn 10.505 11.073 0.677", "Zn 4.294 3.227 0.649", "Zn 6.554 3.125 4.898", "Zn 1.036 2.731 1.628", "Zn 8.041 5.181 0.268", "Zn 7.097 12.059 8.993", "Zn 8.735 7.361 8.937", "Zn 2.447 7.883 1.429", "Zn 11.086 3.402 1.481", "Zn 5.524 6.558 10.365", "Zn 12.226 11.344 11.048", "Zn 12.268 9.387 2.760", "Zn 5.199 6.330 0.220", "Zn 12.387 1.339 8.858", "Zn 12.799 5.894 9.961", "Zn 5.993 10.673 2.074", "Zn 1.800 12.727 5.218", "O 8.561 10.252 12.848", "O 0.743 1.856 12.306", "O 9.872 10.599 5.112", "O 4.533 4.969 1.350", "O 3.152 12.937 12.852", "O 7.366 8.657 8.218", "O 2.679 8.281 3.827", "O 0.319 10.070 9.701", "O 8.792 5.468 9.165", "O 6.584 5.646 11.849", "O 4.007 6.583 6.250", "O 9.052 0.291 9.770", "O 10.718 12.508 12.197", "O 4.579 3.021 11.630", "O 10.660 3.067 3.423", "O 7.321 3.377 0.176", "O 8.596 6.396 3.480", "O 10.601 5.797 5.550", "O 9.196 2.908 7.779", "O 4.228 0.462 7.019", "O 6.625 2.962 9.166", "O 9.724 11.790 2.373", "O 12.950 12.364 4.622", "O 0.140 12.837 9.882", "O 3.009 0.990 4.195", "O 12.334 11.175 1.835", "O 5.739 5.940 8.578", "O 12.133 5.966 2.895", "O 6.418 1.257 5.311", "O 11.251 0.110 7.612", "O 1.255 0.048 7.004", "O 5.810 10.425 0.188", "O 11.179 4.960 11.037", "O 10.398 8.861 2.590", "O 6.530 3.920 3.178", "O 5.820 3.742 6.580", "O 10.746 10.795 9.523", "O 8.928 6.939 0.274", "O 5.363 1.363 0.861", "O 0.934 2.507 8.660", "O 12.843 4.076 0.758", "O 3.281 0.428 9.985", "O 0.336 5.653 5.589", "O 7.587 10.650 10.258", "O 3.792 5.689 10.862", "O 8.241 1.719 2.407", "O 4.574 8.510 8.452", "O 3.846 3.008 8.440", "O 3.775 7.709 12.783", "O 7.578 8.593 5.331", "O 5.994 8.381 11.007", "O 6.401 7.601 1.100", "O 10.099 8.257 7.816", "O 1.922 11.903 2.520", "O 8.542 3.858 5.100", "O 3.786 10.344 11.057", "O 12.460 10.497 6.947", "O 9.623 4.732 1.444", "O 0.593 8.796 1.477", "O 12.015 5.142 8.220", "O 5.015 8.974 5.849", "O 3.274 11.305 5.314", "O 11.964 7.584 10.493", "O 5.391 6.604 3.813", "O 1.716 6.238 2.166", "O 2.257 3.023 6.138", "O 7.603 9.907 3.035", "O 5.416 11.004 8.601", "O 12.930 8.706 4.503", "O 10.950 2.259 12.946", "O 9.003 8.021 10.803", "O 5.212 9.339 3.375", "O 1.001 4.580 10.657", "O 2.151 7.813 9.948", "O 2.696 10.928 8.838", "O 1.538 9.478 12.042", "O 8.724 11.496 7.482", "O 3.901 4.092 4.359", "O 11.328 2.348 10.117", "O 4.789 12.066 2.918", "O 12.791 7.742 7.371", "O 11.325 9.875 12.231", "O 2.292 5.263 8.009", "O 3.240 9.814 1.272", "O 7.218 0.684 7.937", "O 12.871 1.087 2.045", "O 0.475 12.036 12.451", "O 2.139 8.942 6.833", "O 0.961 3.395 3.498", "O 12.033 3.113 6.039", "O 7.880 0.513 12.655", "O 1.099 6.641 12.544", "O 2.927 2.407 1.774", "O 8.653 2.860 10.647", "O 6.397 11.544 5.460", "O 5.739 12.623 10.749", "O 7.610 6.153 6.515", "O 9.664 0.581 5.135", "O 11.667 6.856 0.431"], "greatest_shear_stress_from_being_held_cubic_GPa": 0.8}, "network_in_r²SCAN": {"percent_of_atoms_by_their_number_of_bonds": {"In": {"4": 3, "5": 44, "6": 50, "7": 3}, "Ga": {"4": 61, "5": 39}, "Zn": {"3": 6, "4": 72, "5": 11, "6": 11}, "O": {"3": 42, "4": 57, "5": 1}}, "bonds'_quartiles_Å": {"In–O": [2.112, 2.157, 2.226], "Ga–O": [1.844, 1.879, 1.92], "Zn–O": [1.951, 2.013, 2.073]}, "percent_of_linked_polyhedra_that_share": {"a corner": 73, "an edge": 26, "a face": 0}, "radius_of_a_cell's_widest_void_to_the_nuclei_Å": 2.5, "Bragg_strength": 0.19, "percent_of_crystal-like_atoms": 16, "mean_Bader_charges_e": {"In": 1.94, "Ga": 1.94, "Zn": 1.32, "O": -1.3}}, "edge_states_in_HSE06": {"highest_filled": {"atoms_that_it_is_spread_over": 7, "percent_on": {"In": 3, "Ga": 1, "Zn": 5, "O": 91}}, "lowest_empty": {"atoms_that_it_is_spread_over": 146, "percent_on": {"In": 30, "Ga": 8, "Zn": 10, "O": 51}}}, "warnings_on_these_values": ["permittivities: soft_polar_mode"], "values": {"gap, in eV": {"r²SCAN": 1.25, "TASK": 2.2, "HSE06": 2.3, "HISS": 3.23, "DD-PBE0": 3.16, "DD-RSH-CAM": 3.91, "G₀W₀ on r²SCAN": 2.6}, "valence edge against a reference at the O atoms, in eV": {"r²SCAN": -10.23, "TASK": -10.75, "HSE06": -11.02, "HISS": -12.06, "DD-PBE0": -11.55, "DD-RSH-CAM": -12.33}, "conduction edge against a reference at the O atoms, in eV": {"r²SCAN": -8.99, "TASK": -8.55, "HSE06": -8.71, "HISS": -8.82, "DD-PBE0": -8.39, "DD-RSH-CAM": -8.42}, "electron's effective mass, in m₀": {"r²SCAN": 0.223, "TASK": 0.28, "HSE06": 0.249}, "optical permittivity ε∞": {"r²SCAN": 4.18, "DD-PBE0": 3.77}, "ions' part of the static permittivity": {"r²SCAN": 10.6}, "density, in g/cm³": {"r²SCAN": 6.14}, "mean In–O bond, in Å": {"r²SCAN": 2.182}, "mean Ga–O bond, in Å": {"r²SCAN": 1.897}, "mean Zn–O bond, in Å": {"r²SCAN": 2.03}, "mean number of bonds of In": {"r²SCAN": 5.53}, "mean number of bonds of Ga": {"r²SCAN": 4.39}, "mean number of bonds of Zn": {"r²SCAN": 4.28}, "mean number of bonds of O": {"r²SCAN": 3.59}}, "ageing_in_r²SCAN": {"trials": 538, "of_which_lowered_the_cell": 6, "lower_forms_taken": 4, "each_cell's_fall_in_energy_eV": [1.04], "like_trials_afterwards_at_random_sites": 24, "falls_of_over_0.04_eV_in_those": []}, "note_on_the_runs": "A run of the ageing, or of its test, holds dozens to hundreds of relaxations, of which only the longest gives the steps and atoms below. A figure in a warning there is one run's.", "run_times": ["anneals by molecular dynamics, and relaxations with a learned potential, and not DFT, 7 runs (171 atoms): 123 to 1,201 s each on one shared H100.", "r²SCAN relaxation of the atoms and the volume, in our DFT code, 3 runs (171 atoms): 13 to 14 s each on one H200.", "r²SCAN relaxations that age the cell, in our DFT code, 2 runs (170 to 172 atoms): 853 to 1,217 s each on one H200.", "permittivities by perturbation theory, in r²SCAN and then DD-PBE0, in our DFT code (171 atoms): 195 s on one H200.", "single points in r²SCAN, TASK, HSE06, HISS, DD-PBE0, DD-RSH-CAM, with the search for lower states, in our DFT code (171 atoms): 386 s on one H200.", "G₀W₀ on r²SCAN, in our DFT code (171 atoms): 37 s on one H200.", "effective masses by perturbation theory, in r²SCAN, TASK and HSE06, in our DFT code (171 atoms): 24 s on one H200.", "r²SCAN relaxations that test the cell's ageing, in our DFT code (172 atoms): 104 s on one H200."]}